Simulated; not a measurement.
{"fragment": "CH2CCH", "formula": "C3H3", "face": "Ir(211)", "about": "Part of a network of reactions for the thermal atomic layer deposition of Ir on itself. The slab was cut from the crystal at rev-vdW-DF2's lattice (a = 3.859 Å), and is 8.5 Å thick, with its lowest 50% of atoms held. It has (111) terraces three atoms wide, between (100) steps. In rev-vdW-DF2's tests of this slab with Cl, CO and an adatom, a finer k-mesh than the energies' moved an energy of adsorption by up to 0.008 eV (0.4%), a wider cell (where the site was the same) by 0.009 eV (0.5%), and more held layers by 0.02 eV (1.2%), where the percentages are of those energies' mean size.", "method": "Plane-wave PAW DFT. rev-vdW-DF2 made the structures and vibrations, from starts that learned potentials proposed, and r²SCAN+rVV10, optB88-vdW and RPBE are single points on those structures. optB88-vdW is close kin to rev-vdW-DF2, so their agreement shows little, and RPBE has no dispersion, so it binds large fragments too weakly. A star marks what is adsorbed. Each fragment is alone in its cell on a clean face, where a film that grows is crowded and rough. Energies are electronic, with no zero-point energy unless they say so. The slab is Ir72, with its lowest 36 atoms held, in a cell of 1.09 nm² by 25 Å, with a dipole correction. Its k-mesh is 2×2 shifted for structures and 3×3 shifted for energies, which are extrapolated from a Gaussian smearing of 0.2 eV. Each energy had a search for lower electronic states. rev-vdW-DF2's also tested for a magnet, and the other methods have spin only where it found one. Free molecules and solids were relaxed in rev-vdW-DF2 too, in cells and meshes of their own, and each method has one cutoff for them and the slab. Atoms count as bonded within 1.22 times the sum of their covalent radii plus 0.1 Å, and hollows of different stacking aren't told apart. Wavenumbers are with the slab held still, so by the reduced mass the stretch of a bond to one of its atoms is too low, by up to about half where that atom is much the lighter.", "search": "The learned potential PET-MAD relaxed 112 starts, which were made by docking it at random sites. It then tried 64 changes to the lowest. Another learned potential relaxed 144 more starts. DFT relaxed 4 of the proposed structures.", "known_errors": ["Against 9 binding energies of H, O and small molecules on Ru, Rh and Ir, derived from measurements, the mean absolute error was 0.33 eV (29% of the mean size) in rev-vdW-DF2, 0.49 (43%) in r²SCAN+rVV10, 0.33 (29%) in optB88-vdW and 0.29 (25%) in RPBE. In rev-vdW-DF2, all of them were too strong. RPBE's error is mostly that of NH₃ and two alkanes, which it binds too weakly or not at all. In rev-vdW-DF2, 7 differences between them of over 0.2 eV (0.61 on average) were 25% off, and 100% had the right sign. So rev-vdW-DF2 missed our pass mark (0.2 eV and 25%, with differences under 50% off and 85% right in sign). Trends between faces are barely tested. No measured case had a halogen, a precursor or a large ligand, or was on Mo or a compound.", "A random 75 early fragments were searched again, about three times as hard and from another seed. In rev-vdW-DF2 that found a state over 0.1 eV lower (3% of a mean formation energy) in 6 of them, by at most 0.8 eV. The larger ones among them had had about 50 to 65 starts on PET-MAD, where later ones have 112."], "first_starts_that_became_something_else_on_PET-MAD": {"CHCCH* + H*": 1, "cyclo[CCH2CH]*": 1}, "formation_energy_eV": {"reaction": "3 CH4(g) → CH2CCH* + 4.5 H2(g)", "rev-vdW-DF2": 1.98, "r²SCAN+rVV10": 2.07, "optB88-vdW": 2.14, "RPBE": 3.22, "range": "1.24 eV, 53% of their mean size (0.16 eV without RPBE)", "signs": "agree"}, "in_rev-vdW-DF2": {"bonded": "C to 2 Ir (×2); C to 1 Ir", "bonds_to_the_slab_Å": {"C1–Ir(s)": [2.08, 2.09], "C3–Ir(s)": [2.06, 2.15], "C4–Ir(s)": [2.18]}, "own_bonds_Å": {"C1–H2": 1.1, "C1–C3": 1.45, "C3–C4": 1.43, "C4–H5": 1.09, "C4–H6": 1.1}, "bader_charge_e": -0.33, "bader_charges_e": {"C1": -0.22, "H2": 0.07, "C3": -0.2, "C4": -0.1, "H5": 0.06, "H6": 0.05}, "work_function_eV": {"clean": 5.53, "with_it": 5.1}, "d_band_centre_of_the_bonded_atoms_when_clean_eV": -2.06, "largest_move_of_a_slab_atom_Å": 0.14, "wavenumbers_cm-1": "197 265 352 391 463 493 636 730 791 911 914 1050 1095 1293 1410 2990 2999 3090", "poses_and_their_eV_above_it_on_the_structures_mesh": [["C to 2 Ir (×2); C to 1 Ir", 0.0], ["C to 2 Ir (×2); C to 1 Ir", 0.04], ["C to 2 Ir (×2); C to 1 Ir", 0.19], ["C to 2 Ir (×2); C to 1 Ir", 0.39]], "structure_Å": "C1 0.00 0.00 0.68; H2 0.69 0.00 1.54; C3 -1.13 0.91 0.67; C4 -2.11 1.13 1.68; H5 -2.60 2.10 1.75; H6 -2.03 0.57 2.62; Ir(s) 0.75 -0.01 -1.25; Ir(s) -0.75 -1.82 0.00; Ir(s) -1.37 1.72 -1.22; Ir(s) -2.94 -0.09 0.07"}, "run_times": ["a search for a fragment's poses with the learned potential PET-MAD (78 atoms): 332 s on 16 vCPUs (AMD EPYC).", "relaxations with a learned potential, and not DFT (78 atoms): 17 s on one shared H100.", "rev-vdW-DF2 relaxation of a slab, 5 runs (72 to 78 atoms): 37 to 339 s each on 16 vCPUs (AMD EPYC, Intel Xeon).", "rev-vdW-DF2 single point on a slab, with a search for lower electronic states, 3 runs (72 to 78 atoms): 23 to 948 s each on 16 vCPUs (AMD EPYC, Intel Xeon).", "r²SCAN+rVV10 single point on a slab, with a search for lower electronic states, 2 runs (72 to 78 atoms): 120 to 259 s each on 16 vCPUs (AMD EPYC, Intel Xeon).", "optB88-vdW single point on a slab, with a search for lower electronic states, 2 runs (72 to 78 atoms): 48 to 62 s each on 16 vCPUs (AMD EPYC).", "RPBE single point on a slab, with a search for lower electronic states, 2 runs (72 to 78 atoms): 37 to 67 s each on 16 vCPUs (AMD EPYC).", "rev-vdW-DF2 force constants of an adsorbate by finite differences in the DFT code (78 atoms): 917 s on 16 vCPUs (Intel Xeon)."]}